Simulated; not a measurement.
{"series": "Ions by the loss of O from MOCl4, in the gas", "what_changes": "the central atom, M", "about": "These values are gathered from the members' own records, and the series may have further members that aren't given here. A pair of members is compared in the methods that have both. The methods disagree on it if two put it in opposite orders, each by more than any stated margin, and it's otherwise too close to tell if one is within that margin. Signs are counted likewise. A percentage is null where the mean size is within the margin. Agreement between methods doesn't show that they're right.", "quantities": [{"quantity": "the threshold at 0 K of dissociative attachment, with the electron on what is lost, in eV", "methods_and_checks": ["A threshold is the least energy that an electron has to bring for the parts at rest, with no barrier or resonance calculated, and a negative one means that the step gives out energy. Single points in PySCF, in a triple-zeta basis with diffuse functions (quadruple zeta for CCSD(T)), on ωB97X-D3(BJ) structures, with a shared spin–orbit shift and, unless the value is vertical, zero-point energy. A member may never have been made. Each ion has the lowest form that any start reached. Other isomers weren't searched for, and may lie lower. Thresholds of attachment aren't checked against measurements."], "members": [{"member": "e⁻ + CrOCl4 → CrCl4 + O⁻", "note": "ωB97M-V is 0.59 eV from CCSD(T) for this value, so the main value is unsure. CCSD(T) is unsure, since its triples move it by 0.79 eV for this value. Its own record has more doubts.", "ωB97M-V": 0.36, "PBE0-D3(BJ)": 0.58, "r²SCAN-D4": 1.0, "B2GP-PLYP-D3(BJ)": 0.93, "CCSD(T)": 0.94}, {"member": "e⁻ + MoOCl4 → MoCl4 + O⁻", "note": "ωB97M-V is 0.57 eV from CCSD(T) for this value, so the main value is unsure. CCSD(T) is unsure, since its triples move it by 0.83 eV for this value.", "ωB97M-V": 2.87, "PBE0-D3(BJ)": 3.08, "r²SCAN-D4": 3.49, "B2GP-PLYP-D3(BJ)": 3.69, "CCSD(T)": 3.44}, {"member": "e⁻ + WOCl4 → WCl4 + O⁻", "note": "ωB97M-V is 0.45 eV from CCSD(T) for this value, so the main value is unsure. CCSD(T) is unsure, since its triples move it by 0.61 eV for this value.", "ωB97M-V": 4.35, "PBE0-D3(BJ)": 4.56, "r²SCAN-D4": 4.88, "B2GP-PLYP-D3(BJ)": 5.02, "CCSD(T)": 4.8}, {"member": "e⁻ + RuOCl4 → RuCl4 + O⁻", "note": "The methods disagree on the spin of RuCl4: the quintet is lower in r²SCAN-D4, by up to 0.03 eV. The relaxed RuCl4 is taken as the singlet in every method. ωB97M-V is 0.67 eV from CCSD(T) for this value, so the main value is unsure. Its own record has more doubts.", "ωB97M-V": 1.42, "PBE0-D3(BJ)": 1.71, "r²SCAN-D4": 2.15, "B2GP-PLYP-D3(BJ)": 2.47, "CCSD(T)": 2.1}, {"member": "e⁻ + OsOCl4 → OsCl4 + O⁻", "note": "The methods disagree on the spin of OsCl4: the singlet is lower in B2GP-PLYP-D3(BJ), by up to 0.04 eV. The relaxed OsCl4 is taken as the quintet in every method. ωB97M-V is 0.41 eV from CCSD(T) for this value, so the main value is unsure. Its own record has more doubts.", "ωB97M-V": 2.99, "PBE0-D3(BJ)": 3.12, "r²SCAN-D4": 3.41, "B2GP-PLYP-D3(BJ)": 3.78, "CCSD(T)": 3.41}, {"member": "e⁻ + IrOCl4 → IrCl4 + O⁻", "ωB97M-V": 1.4, "PBE0-D3(BJ)": 1.56, "r²SCAN-D4": 1.82, "B2GP-PLYP-D3(BJ)": 1.9, "CCSD(T)": 1.73}], "agreement": {"margin": 0.05, "all methods": {"on_each_member's_sign": {"agree": 6, "disagree": 0}, "on_each_pair's_order": {"agree": 13, "disagree": 1, "too_close_to_tell": 1}}, "PBE0-D3(BJ) against ωB97M-V": {"on_each_member's_sign": {"agree": 6, "disagree": 0}, "on_each_pair's_order": {"agree": 13, "disagree": 0, "too_close_to_tell": 2}, "mean_difference": 0.203, "mean_absolute_difference_as_percent_of_the_mean_size": 9.1, "mean_absolute_difference_in_changes_between_members_as_percent_of_their_mean_size": 3.7}, "r²SCAN-D4 against ωB97M-V": {"on_each_member's_sign": {"agree": 6, "disagree": 0}, "on_each_pair's_order": {"agree": 13, "disagree": 1, "too_close_to_tell": 1}, "mean_difference": 0.56, "mean_absolute_difference_as_percent_of_the_mean_size": 25.1, "mean_absolute_difference_in_changes_between_members_as_percent_of_their_mean_size": 8.8}, "B2GP-PLYP-D3(BJ) against ωB97M-V": {"on_each_member's_sign": {"agree": 6, "disagree": 0}, "on_each_pair's_order": {"agree": 14, "disagree": 0, "too_close_to_tell": 1}, "mean_difference": 0.733, "mean_absolute_difference_as_percent_of_the_mean_size": 32.9, "mean_absolute_difference_in_changes_between_members_as_percent_of_their_mean_size": 13.8}, "CCSD(T) against ωB97M-V": {"on_each_member's_sign": {"agree": 6, "disagree": 0}, "on_each_pair's_order": {"agree": 13, "disagree": 0, "too_close_to_tell": 2}, "mean_difference": 0.505, "mean_absolute_difference_as_percent_of_the_mean_size": 22.6, "mean_absolute_difference_in_changes_between_members_as_percent_of_their_mean_size": 9.0}}}, {"quantity": "the threshold at 0 K of dissociative ionisation, in eV", "methods_and_checks": ["A threshold is the least energy that an electron has to bring for the parts at rest, with no barrier or resonance calculated, and a negative one means that the step gives out energy. Single points in PySCF, in a triple-zeta basis with diffuse functions (quadruple zeta for CCSD(T)), on ωB97X-D3(BJ) structures, with a shared spin–orbit shift and, unless the value is vertical, zero-point energy. A member may never have been made. Each ion has the lowest form that any start reached. Other isomers weren't searched for, and may lie lower. The check that follows covers only the members that are marked as within it. On 16 measured thresholds of dissociative ionisation (of halomethanes, three hydrides and three carbonyls), ωB97M-V is off by a mean of 0.25 eV (2.1%), which passes the limit of 3% that was set beforehand, as do its trends."], "members": [{"member": "e⁻ + CrOCl4 → CrCl4⁺ + O + 2 e⁻", "note": "In ωB97M-V, CrOCl4 is a mixture of spins (⟨S²⟩ is 1.04, against 0.00 for a pure singlet), and no energy is corrected for that. In the reference determinant of B2GP-PLYP-D3(BJ), CrCl4⁺ is a mixture of spins (⟨S²⟩ is 0.99, against 0.75 for a pure doublet), which makes B2GP-PLYP-D3(BJ) less sure.", "ωB97M-V": 12.43, "PBE0-D3(BJ)": 12.28, "r²SCAN-D4": 12.35, "B2GP-PLYP-D3(BJ)": 11.93, "CCSD(T)": 12.33}, {"member": "e⁻ + MoOCl4 → MoCl4⁺ + O + 2 e⁻", "ωB97M-V": 13.31, "PBE0-D3(BJ)": 13.25, "r²SCAN-D4": 13.59, "B2GP-PLYP-D3(BJ)": 13.68, "CCSD(T)": 13.63}, {"member": "e⁻ + WOCl4 → WCl4⁺ + O + 2 e⁻", "ωB97M-V": 14.07, "PBE0-D3(BJ)": 14.02, "r²SCAN-D4": 14.33, "B2GP-PLYP-D3(BJ)": 14.37, "CCSD(T)": 14.32}, {"member": "e⁻ + RuOCl4 → RuCl4⁺ + O + 2 e⁻", "note": "ωB97M-V is 0.37 eV from CCSD(T) for this value, so the main value is unsure.", "ωB97M-V": 12.73, "PBE0-D3(BJ)": 12.58, "r²SCAN-D4": 12.85, "B2GP-PLYP-D3(BJ)": 13.19, "CCSD(T)": 13.1}, {"member": "e⁻ + OsOCl4 → OsCl4⁺ + O + 2 e⁻", "ωB97M-V": 13.59, "PBE0-D3(BJ)": 13.42, "r²SCAN-D4": 13.63, "B2GP-PLYP-D3(BJ)": 13.88, "CCSD(T)": 13.85}, {"member": "e⁻ + IrOCl4 → IrCl4⁺ + O + 2 e⁻", "ωB97M-V": 12.29, "PBE0-D3(BJ)": 12.26, "r²SCAN-D4": 12.54, "B2GP-PLYP-D3(BJ)": 12.41, "CCSD(T)": 12.49}], "agreement": {"margin": 0.05, "all methods": {"on_each_member's_sign": {"agree": 6, "disagree": 0}, "on_each_pair's_order": {"agree": 13, "disagree": 1, "too_close_to_tell": 1}}, "PBE0-D3(BJ) against ωB97M-V": {"on_each_member's_sign": {"agree": 6, "disagree": 0}, "on_each_pair's_order": {"agree": 14, "disagree": 0, "too_close_to_tell": 1}, "mean_difference": -0.102, "mean_absolute_difference_as_percent_of_the_mean_size": 0.8, "mean_absolute_difference_in_changes_between_members_as_percent_of_their_mean_size": 8.4}, "r²SCAN-D4 against ωB97M-V": {"on_each_member's_sign": {"agree": 6, "disagree": 0}, "on_each_pair's_order": {"agree": 13, "disagree": 1, "too_close_to_tell": 1}, "mean_difference": 0.145, "mean_absolute_difference_as_percent_of_the_mean_size": 1.3, "mean_absolute_difference_in_changes_between_members_as_percent_of_their_mean_size": 20.0}, "B2GP-PLYP-D3(BJ) against ωB97M-V": {"on_each_member's_sign": {"agree": 6, "disagree": 0}, "on_each_pair's_order": {"agree": 14, "disagree": 1}, "mean_difference": 0.173, "mean_absolute_difference_as_percent_of_the_mean_size": 2.6, "mean_absolute_difference_in_changes_between_members_as_percent_of_their_mean_size": 42.9}, "CCSD(T) against ωB97M-V": {"on_each_member's_sign": {"agree": 6, "disagree": 0}, "on_each_pair's_order": {"agree": 14, "disagree": 1}, "mean_difference": 0.217, "mean_absolute_difference_as_percent_of_the_mean_size": 1.9, "mean_absolute_difference_in_changes_between_members_as_percent_of_their_mean_size": 21.0}}}, {"quantity": "the threshold at 0 K of dissociative attachment, with the electron on what remains, in eV", "methods_and_checks": ["A threshold is the least energy that an electron has to bring for the parts at rest, with no barrier or resonance calculated, and a negative one means that the step gives out energy. Single points in PySCF, in a triple-zeta basis with diffuse functions (quadruple zeta for CCSD(T)), on ωB97X-D3(BJ) structures, with a shared spin–orbit shift and, unless the value is vertical, zero-point energy. A member may never have been made. Each ion has the lowest form that any start reached. Other isomers weren't searched for, and may lie lower. Thresholds of attachment aren't checked against measurements."], "members": [{"member": "e⁻ + CrOCl4 → CrCl4⁻ + O", "note": "ωB97M-V is 0.90 eV from CCSD(T) for this value, so the main value is unsure. CCSD(T) is unsure, since its triples move it by 1.81 eV for this value. Its own record has more doubts.", "ωB97M-V": -2.49, "PBE0-D3(BJ)": -2.08, "r²SCAN-D4": -1.1, "B2GP-PLYP-D3(BJ)": -1.38, "CCSD(T)": -1.6}, {"member": "e⁻ + MoOCl4 → MoCl4⁻ + O", "note": "ωB97M-V is 0.59 eV from CCSD(T) for this value, so the main value is unsure. CCSD(T) is unsure, since its triples move it by 1.27 eV for this value.", "ωB97M-V": 1.41, "PBE0-D3(BJ)": 1.75, "r²SCAN-D4": 2.47, "B2GP-PLYP-D3(BJ)": 2.4, "CCSD(T)": 2.0}, {"member": "e⁻ + WOCl4 → WCl4⁻ + O", "note": "ωB97M-V is 0.42 eV from CCSD(T) for this value, so the main value is unsure. CCSD(T) is unsure, since its triples move it by 0.95 eV for this value.", "ωB97M-V": 3.52, "PBE0-D3(BJ)": 3.81, "r²SCAN-D4": 4.4, "B2GP-PLYP-D3(BJ)": 4.3, "CCSD(T)": 3.93}, {"member": "e⁻ + RuOCl4 → RuCl4⁻ + O", "note": "ωB97M-V is 0.60 eV from CCSD(T) for this value, so the main value is unsure. CCSD(T) is unsure, since its triples move it by 1.30 eV for this value.", "ωB97M-V": -1.36, "PBE0-D3(BJ)": -1.04, "r²SCAN-D4": -0.37, "B2GP-PLYP-D3(BJ)": -0.09, "CCSD(T)": -0.76}, {"member": "e⁻ + OsOCl4 → OsCl4⁻ + O", "note": "ωB97M-V is 0.40 eV from CCSD(T) for this value, so the main value is unsure. CCSD(T) is unsure, since its triples move it by 0.96 eV for this value.", "ωB97M-V": 0.25, "PBE0-D3(BJ)": 0.6, "r²SCAN-D4": 1.11, "B2GP-PLYP-D3(BJ)": 1.14, "CCSD(T)": 0.66}, {"member": "e⁻ + IrOCl4 → IrCl4⁻ + O", "note": "ωB97M-V is 0.43 eV from CCSD(T) for this value, so the main value is unsure. CCSD(T) is unsure, since its triples move it by 0.86 eV for this value.", "ωB97M-V": -1.96, "PBE0-D3(BJ)": -1.49, "r²SCAN-D4": -0.84, "B2GP-PLYP-D3(BJ)": -1.21, "CCSD(T)": -1.52}], "agreement": {"margin": 0.05, "all methods": {"on_each_member's_sign": {"agree": 6, "disagree": 0}, "on_each_pair's_order": {"agree": 15, "disagree": 0}}, "PBE0-D3(BJ) against ωB97M-V": {"on_each_member's_sign": {"agree": 6, "disagree": 0}, "on_each_pair's_order": {"agree": 15, "disagree": 0}, "mean_difference": 0.363, "mean_absolute_difference_as_percent_of_the_mean_size": 19.8, "mean_absolute_difference_in_changes_between_members_as_percent_of_their_mean_size": 2.8}, "r²SCAN-D4 against ωB97M-V": {"on_each_member's_sign": {"agree": 6, "disagree": 0}, "on_each_pair's_order": {"agree": 15, "disagree": 0}, "mean_difference": 1.05, "mean_absolute_difference_as_percent_of_the_mean_size": 57.3, "mean_absolute_difference_in_changes_between_members_as_percent_of_their_mean_size": 8.2}, "B2GP-PLYP-D3(BJ) against ωB97M-V": {"on_each_member's_sign": {"agree": 6, "disagree": 0}, "on_each_pair's_order": {"agree": 15, "disagree": 0}, "mean_difference": 0.965, "mean_absolute_difference_as_percent_of_the_mean_size": 52.7, "mean_absolute_difference_in_changes_between_members_as_percent_of_their_mean_size": 8.8}, "CCSD(T) against ωB97M-V": {"on_each_member's_sign": {"agree": 6, "disagree": 0}, "on_each_pair's_order": {"agree": 15, "disagree": 0}, "mean_difference": 0.557, "mean_absolute_difference_as_percent_of_the_mean_size": 30.4, "mean_absolute_difference_in_changes_between_members_as_percent_of_their_mean_size": 7.5}}}]}